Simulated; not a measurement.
{"formula": "Li3NpGe2Se6", "space_group": "C2/m", "property": "relaxed structure and formation energy", "method": {"name": "r²SCAN", "program": "dft", "known_error": "On compounds of Pa to Cm in our tests, with or without rVV10, it missed over 50 measured formation enthalpies by 0.07 to 0.08 eV per atom and 147 volumes by 2.2% on average."}, "notes": ["A learned potential took the relaxation's first steps, and DFT finished it. No distortion of lower symmetry was looked for, except any that an order of spins or orbitals brings, so the crystal may be unstable against one.", "The values with spin–orbit coupling rest on a further run, with no atom moved and the spins started along c. All the others leave it out. With Pa to Cm we haven't tested the coupling's effect on the formation energy against measurement, and it can differ much between functionals and between programs.", "The hull is built from a list of measured and predicted phases of these elements, in the same method. Most of those were relaxed by a learned potential and then loosely by DFT, which in a few left the potential's cell as it was.", "In our tests the cohesive energies of Th to Cm missed by up to 1 eV per atom.", "The states at the Fermi level are averaged over about 0.1 eV.", "A label such as Li1 counts that element's sites, in the structure's order.", "The formation energy is relative to bcc Li, α-Np, diamond Ge and trigonal Se.", "Our list of phases has no other structure of this formula, so none was compared.", "A partly filled 5f shell has several states in r²SCAN, and a calculation can end in one that is up to 0.1 eV per atom above the lowest, with another gap and another ranking of the magnetic orders.", "The moments on neptunium are the spins alone, without the orbital moment, which opposes the spin and is usually as large or larger. The real moments on neptunium, and their order, may be quite different, or they may vanish.", "Neptunium has no stable isotope, so this crystal is radioactive.", "r²SCAN can give a metal moments that are too large, or that the real one lacks, and can choose the wrong order."], "structure": {"cell": {"a": 6.897, "b": 11.922, "c": 6.766, "beta": 109.86}, "sites": [["Li", "2a", 0, 0, 0], ["Li", "4g", 0, 0.3274, 0], ["Np", "2d", 0, 0.5, 0.5], ["Ge", "4h", 0, 0.1654, 0.5], ["Se", "4i", 0.2453, 0, 0.7477], ["Se", "8j", 0.2511, 0.3314, 0.7468]], "relaxed_in": "r²SCAN", "before_relaxation": {"source": "a calculated one from the Alexandria database", "space_group": "C2/m", "cell": {"a": 6.983, "b": 12.103, "c": 6.728, "beta": 110.14}, "sites": [["Li", "2a", 0, 0, 0], ["Li", "4g", 0, 0.3298, 0], ["Np", "2d", 0, 0.5, 0.5], ["Ge", "4h", 0, 0.1662, 0.5], ["Se", "4i", 0.2539, 0, 0.7444], ["Se", "8j", 0.2459, 0.3364, 0.7475]]}}, "values": {"formation_energy_eV_per_atom": -0.999, "energy_above_hull_meV_per_atom": 91, "cohesive_energy_eV_per_atom": 3.67, "band_gap_eV": 0.0, "states_at_fermi_level_per_eV_per_atom": 0.3, "unenhanced_sommerfeld_coefficient_mJ_per_K2_per_mol_of_atoms": 0.71, "density_g_per_cm3": 5.57, "volume_Å3_per_atom": 21.8, "magnetic_order": "antiferromagnetic", "kind_of_order_is_decided_in_this_method": true, "net_moment_μB_per_formula_unit": 0.0, "formation_energy_with_spin_orbit_eV_per_atom": -0.996, "band_gap_with_spin_orbit_eV": 0.0, "states_at_fermi_level_with_spin_orbit_per_eV_per_atom": 0.31, "dimensions_of_bonding": 3, "is_polar": false, "nearest_neighbours_Å": {"Li–Se": 2.73, "Ge–Se": 2.76, "Np–Se": 2.8}, "neighbours": {"Li1": "6 Se (2 at 2.78 and 4 at 2.81 Å) [LiSe₆ octahedron]", "Li2": "6 Se (2 at 2.73, 2 at 2.82 and 2 at 2.86 Å) [LiSe₆ octahedron]", "Np": "6 Se (4 at 2.80 and 2 at 2.81 Å) [NpSe₆ octahedron]", "Ge": "6 Se (2 at 2.76, 2 at 2.77 and 2 at 2.78 Å) [GeSe₆ octahedron]", "Se1": "2 Ge at 2.76 Å, 3 Li (1 at 2.78 and 2 at 2.86 Å) and 1 Np at 2.81 Å", "Se2": "3 Li (1 at 2.73, 1 at 2.81 and 1 at 2.82 Å), 2 Ge at 2.77 and 2.78 Å and 1 Np at 2.80 Å"}, "shortest_distances_of_other_pairs_Å": {"Li–Ge": 3.9, "Li–Li": 3.9, "Li–Np": 3.93, "Ge–Ge": 3.94, "Np–Ge": 3.97}, "lowest_mixture_of_other_formulas": [{"formula": "LiGeSe2", "space_group": "P-1", "share_of_atoms": 0.5, "formation_energy_eV_per_atom": -0.742}, {"formula": "Li4GeSe4", "space_group": "P4_2/nmc", "share_of_atoms": 0.281, "formation_energy_eV_per_atom": -1.101, "structure_is_by_analogy": true}, {"formula": "Np2Se3", "space_group": "Pnma", "share_of_atoms": 0.208, "formation_energy_eV_per_atom": -1.964, "structure_is_by_analogy": true}, {"formula": "Ge", "share_of_atoms": 0.01}], "energy_above_that_mixture_meV_per_atom": 91}, "notes_on_the_results": {"notes": ["Through its 6 Se, each Li shares edges with 6 Li, 2 Np and 4 Ge, and corners with 2 Np and 4 Ge. Through its 6 Se, Np shares edges with 6 Li and 6 Ge, and corners with 6 Li. Through its 6 Se, Ge shares edges with 6 Li, 3 Np and 3 Ge, and corners with 6 Li.", "Its Fermi level lies about 0.4 eV below a gap of about 0.4 eV, with 2 holes between them for every 24 atoms. r²SCAN puts the filled 5f levels of neptunium too high and the empty ones too low, which can close a gap."]}, "run_times": {"relaxation_and_ground_state": ["The learned potential PET-OMat, first guess at the structure, which DFT may not use (12 atoms): 9 s on 4 vCPUs (Intel Xeon).", "r²SCAN single point (12 atoms, 36 k-points, spin-polarised): 1.7 min on 4 vCPUs (Intel Xeon).", "r²SCAN single point, 11 runs (spin-polarised): from 23 s (12 atoms, 192 k-points, light settings) to 4.8 min (24 atoms, 180 k-points) on 16 vCPUs, summing to 19 min.", "r²SCAN relaxation (12 atoms, 180 k-points, spin-polarised, 6 steps): 4.2 min on 16 vCPUs (Intel Xeon).", "r²SCAN single point with band energies (24 atoms, 180 k-points, bands at 266 k-points, spin-polarised): 12 min on 16 vCPUs (AMD EPYC).", "r²SCAN single point with density of states (24 atoms, 50 k-points, 400-point k-mesh for the density of states, spin-polarised): 3.1 min on 16 vCPUs (Intel Xeon).", "r²SCAN+SOC single point with density of states (24 atoms, 50 k-points, 400-point k-mesh for the density of states): 56 min on 16 vCPUs (Intel Xeon).", "Together these used 25 vCPU-hours."]}}